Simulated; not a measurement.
{"formula": "HgAl2Te4", "space_group": "I-4", "property": "band gap", "method": {"name": "HSE06, without phonons or spin–orbit coupling, but for the values that name the coupling", "program": "dft", "known_error": "In our tests on 150 semiconductors to which it gave 1 to 4 eV, HSE06 missed the measured gap by 0.3 eV on average, and was up to about 1 eV too narrow in ionic ones."}, "notes": ["The change that spin–orbit coupling makes to the gap is from HSE06 made self-consistent with it.", "In our tests on 16 gaps under 4 eV, HSE06 with the coupling was 0.2 eV narrower than measured on average, and it can be 1 eV narrower in an ionic crystal."], "structure": {"cell": {"a": 6.176, "c": 11.795}, "sites": [["Hg", "2a", 0, 0, 0], ["Al", "2b", 0, 0, 0.5], ["Al", "2c", 0, 0.5, 0.25], ["Te", "8g", 0.2243, 0.2465, 0.6386]], "relaxed_in": "r²SCAN+rVV10", "starting_structure": "a calculated one from the Materials Project"}, "values": {"band_gap_eV": 1.96, "gap_type": "direct", "valence_top_at": "Γ", "conduction_bottom_at": "Γ", "least_direct_gap_eV": 1.96, "band_gap_with_spin_orbit_eV": 1.67, "least_direct_gap_with_spin_orbit_eV": 1.67}, "ground_state": {"method": "r²SCAN+rVV10", "program": "dft", "energy_above_hull_meV_per_atom": 0, "band_gap_eV": 1.53, "band_gap_with_spin_orbit_eV": 1.27, "magnetic_order": "none"}, "run_times": {"this_property": ["HSE06 single point with band energies (7 atoms, 4×4×4 k-mesh, bands at 2 k-points): 25 s on 16 vCPUs (AMD EPYC).", "HSE06 single point (7 atoms, 16 k-points): 5 s on 16 vCPUs (AMD EPYC).", "HSE06+SOC single point (7 atoms, 16 k-points): 33 s on 16 vCPUs (AMD EPYC).", "Together these used 17 vCPU-minutes."]}}